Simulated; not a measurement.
{"formula": "CaCu", "space_group": "Cmcm", "property": "plasma frequency and Fermi velocity", "method": {"name": "r²SCAN", "program": "The DFT code and BoltzTraP2 26.3.1", "known_error": "In our tests on 28 metals, its plasma frequencies missed the measured ones by 13% in the median and were mostly too high, most of all in the magnets Fe and FeSn, at 1.7 and 2.6 times the measured."}, "notes": ["BoltzTraP2 interpolated the bands from 968 irreducible k-points. The sums over the Fermi surface are at 300 K, without spin–orbit coupling. The plasma frequency is Drude's, unscreened. All electrons are taken to have one mean free path λ, which isn't calculated. Correlations that make electrons heavier are left out."], "values": {"plasma_frequency_eV": 5.0, "rms_fermi_velocity_1e5_m_per_s": 6.6, "resistivity_times_mean_free_path_1e-16_ohm_m2": 13.9, "lowest_plasma_frequency_eV": 4.0, "highest_plasma_frequency_eV": 6.22, "resistivity_times_mean_free_path_along_best_axis_1e-16_ohm_m2": 9.52, "resistivity_times_mean_free_path_along_worst_axis_1e-16_ohm_m2": 20.3}, "structure": {"cell": {"a": 4.161, "b": 10.741, "c": 4.223}, "sites": [["Ca", "4c", 0, 0.1419, 0.25], ["Cu", "4c", 0, 0.4424, 0.25]], "relaxed_in": "r²SCAN", "starting_structure": "a calculated one from the Open Quantum Materials Database"}, "ground_state": {"method": "r²SCAN", "program": "dft", "energy_above_hull_meV_per_atom": 0, "magnetic_order": "none"}, "notes_on_the_results": {"notes": ["The plasma frequency is 6.22 eV along c, 4.50 along a and 4.00 along b, with a root mean square of 5.00. On their own k-mesh, these sums have 0.52 states per eV and atom at the Fermi level.", "The resistivity times λ is 9.52 × 10⁻¹⁶ Ω m² along c, 16.2 along a and 20.3 along b, with a harmonic mean of 13.9."]}, "run_times": {"this_property": ["r²SCAN single point with band energies, 4 runs (4 atoms, 480 k-points): from 12 s (bands at 150 k-points) to 34 s (bands at 320 k-points) on 4 vCPUs (AMD EPYC), summing to 75 s.", "r²SCAN single point with band energies (4 atoms, 480 k-points, bands at 968 k-points): 10 s on 16 vCPUs (AMD EPYC).", "BoltzTraP2, band interpolation and Boltzmann transport, 3 runs (4 atoms, 4 bands): from 10 s (150 irreducible k-points) to 16 s (968 irreducible k-points) on 4 vCPUs (AMD EPYC), summing to 36 s.", "Together these used 10 vCPU-minutes."]}}